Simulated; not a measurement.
{"formula": "Zn2TeSe", "space_group": "P-4m2", "property": "vacancy", "of": {"defect": "Te vacancy", "charge": 0}, "method": {"name": "r²SCAN+rVV10 supercell, relaxed in a fixed cell", "program": "dft", "known_error": "In 25 pure metals the vacancy's energy was 0.3 eV from the measured one on average and up to 1.1 eV off, and five vacancies other than O's in compounds with a gap were 0.2 to 1.1 eV too low; no alloy or metallic compound was checked, and of magnetic compounds only two oxides, whose O vacancies were 0.3 and 0.9 eV too high."}, "notes": ["It is in a supercell of 64 atoms that repeats every 11.7 Å.", "In the compound the chemical potential of Te is at most its element's, and wherever it is lower, the vacancy costs less by as much.", "Only the neutral defect was calculated, though in a crystal with a gap a charged one may cost less.", "The values leave out spin–orbit coupling.", "The remaining notes are on the crystal's structure and ground state.", "The gap in r²SCAN+rVV10 is typically 20 to 30% too narrow, by our tests.", "With spin–orbit coupling a gap in r²SCAN+rVV10 is usually too narrow, so it needn't be nearer the real one than the gap without."], "caution": "The crystal's structure or ground state is in some doubt; see the notes after the results.", "structure": {"cell": {"a": 4.152, "c": 5.847}, "sites": [["Zn", "2g", 0, 0.5, 0.2686], ["Te", "1a", 0, 0, 0], ["Se", "1c", 0.5, 0.5, 0.5]], "relaxed_in": "r²SCAN+rVV10", "starting_structure": "an ordered model of a disordered alloy, made by putting other elements into a structure from the Materials Project or the Crystallography Open Database and relaxing it with the learned potential PET-OMat"}, "values": {"formation_energy_with_its_atom_put_in_its_element_eV": 3.24, "the_same_with_no_atom_moved_eV": 4.35, "element_as": "trigonal Te (space group P3_121)", "change_of_net_moment_muB": 0.0}, "ground_state": {"method": "r²SCAN+rVV10", "program": "dft", "energy_above_hull_meV_per_atom": 25, "magnetic_order": "none"}, "notes_on_the_results": {"notes": ["Relaxing moves the nearest atoms: 4 Zn by between 0.72 Å inwards and 0.37 Å outwards. The only distance that shortens by 0.4 Å or more, to under 3.6 Å, is Zn–Zn, from 4.15 to 2.50 Å.", "The crystal's gap in r²SCAN+rVV10 is 1.47 eV, and the vacancy leaves no level deep in it, and no free electrons or holes. Its filled levels lie in the valence band or near it, so any electrons that it frees lie that low, which doesn't rule out a deep donor.", "A learned potential (PET-OMat) gave DFT its first guess. It also pushed the atoms around this vacancy to look for other minima, and the lowest that it reached in that way led DFT to the form that counts. Such a search can miss a still lower one. Also relaxed: the same site from its first guess, 0.41 eV higher (its largest move is Zn's 0.50 Å and its shortest new contact is Zn–Zn at 3.31 Å).", "The remaining notes are on the crystal's structure and ground state.", "Another structure of this formula, one from Alexandria in space group I-42d, lies 11 meV per atom below the crystal."]}, "run_times": {"this_property": ["The learned potential PET-OMat, relaxations of a supercell with a vacancy (63 atoms, 1 defect position): 36 s on 16 vCPUs (AMD EPYC).", "r²SCAN+rVV10 relaxation in a fixed cell, 4 runs (9 k-points): from 47 s (63 atoms, 5 steps) to 56 s (64 atoms, 5 steps) on 16 vCPUs (AMD EPYC), summing to 3.5 min.", "r²SCAN+rVV10 single point, 8 runs (63 atoms): from 26 s (9 k-points) to 80 s (9 k-points, spin-polarised) on 16 vCPUs (AMD EPYC), summing to 7.5 min.", "r²SCAN+rVV10 single point, 2 runs (4 atoms): 4 s (144 k-points) and 8 s (256 k-points) on 4 vCPUs.", "Together these used 3.1 vCPU-hours.", "Its runs, timed or not, include those on the perfect crystal, but not any shared ones behind its element's energy."]}}